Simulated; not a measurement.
{"formula": "SrGaIrO5", "space_group": "C2/c", "property": "effective masses", "method": {"name": "r²SCAN without spin–orbit coupling or phonons, as the bare bands' conductivity masses, averaged over each edge's carriers at 300 K", "program": "The DFT code and BoltzTraP2 26.3.1", "known_error": "We have no test on magnets or on bands as narrow as its electrons', whose masses depend strongly on the functional, and whose real carriers often hop as small polarons."}, "notes": ["A carrier's mass is the harmonic mean over directions.", "The distance to the next band is the least at one k-point, among the states within 0.1 eV of the edge.", "Spin–orbit coupling on its heavy atoms can change the masses markedly.", "The moments are held in their order, which a real crystal may have lost at 300 K. Another order, even of nearly the same energy, can halve or double a heavy mass.", "The remaining notes are on the crystal's structure and ground state.", "The magnetic orders were compared without spin–orbit coupling, which is strong on Ir, and can change which is lowest.", "r²SCAN can choose the wrong magnetic order, or give one to a crystal that really has none."], "caution": "Some of these results are doubtful; see the notes after them.", "structure": {"cell": {"a": 6.779, "b": 9.277, "c": 7.281, "beta": 114.58}, "sites": [["Sr", "4e", 0, 0.3346, 0.25], ["Ga", "4e", 0, 0.6942, 0.25], ["Ir", "4a", 0, 0, 0], ["O", "4e", 0, 0.0705, 0.25], ["O", "8f", 0.0989, 0.2014, 0.5936], ["O", "8f", 0.2012, 0.4377, 0.9216]], "relaxed_in": "r²SCAN", "starting_structure": "a calculated one from the Alexandria database"}, "values": {"electron_mass_mₑ": 4.9, "electron_masses_by_direction_mₑ": {"along c": 2.9, "normal to the bc plane": 6.7, "along b": 9.2}, "electron_density_of_states_mass_mₑ": 12, "effective_density_of_conduction_states_at_300_K_per_cm3": 9.9e+20, "distance_to_the_next_conduction_band_of_its_spin_eV": 0.0, "hole_mass_mₑ": 2.2, "hole_masses_by_direction_mₑ": {"along c": 0.84, "along b": 7.3, "normal to the bc plane": 30}, "hole_density_of_states_mass_mₑ": 8.4, "effective_density_of_valence_states_at_300_K_per_cm3": 6.1e+20, "distance_to_the_next_valence_band_of_its_spin_eV": 0.0}, "ground_state": {"method": "r²SCAN", "program": "dft", "energy_above_hull_meV_per_atom": 27, "magnetic_order": "antiferromagnetic"}, "notes_on_the_results": {"notes": ["The gap of these bands, 0.30 eV, is well under HSE06's, 1.52, but HSE06 can overstate the gaps of such compounds, so either may be the nearer.", "The real crystal may be a metal, without these band edges.", "The magnetic cell is twice as large as the crystal's primitive cell. That folds the bands, so the next band can be the same one, brought from another wavevector.", "The remaining notes are on the crystal's structure and ground state.", "Against the structure on which the magnetic orders were first compared, the lowest one's relaxation shifts atoms by up to 0.10 Å.", "The ground state's band edges weren't searched for again with spin–orbit coupling, so its gap with that may be too wide.", "Without a U, the gap in r²SCAN of a compound with moments on an open d shell can be several times too narrow.", "By the formula's charges, its Ir has four 5d electrons, and in an octahedron spin–orbit coupling usually leaves such an ion with no moment (J = 0). So the real crystal may well have no moments on Ir, and no order of them. In our tests K₂OsBr₆ and Ba₂YIrO₆ kept their moments even with the coupling, though both are really non-magnetic (Warzanowski et al., doi:10.1103/PhysRevB.108.125120, 2023; and Hammerath et al., arXiv:1707.06027, 2017)."]}, "run_times": {"this_property": ["r²SCAN single point with band energies, 6 runs (32 atoms, 96 k-points, spin-polarised): from 29 s (bands at 2 k-points) to 2.5 min (bands at 320 k-points) on 16 vCPUs (AMD EPYC), summing to 9.2 min.", "BoltzTraP2, band interpolation and Boltzmann transport (32 atoms, 16 bands, 548 irreducible k-points): 6 s on 4 vCPUs (Intel Xeon).", "Together these used 2.5 vCPU-hours."]}}